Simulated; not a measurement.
{"formula": "Cu3GeO4", "space_group": "Cm", "property": "relaxed structure and formation energy", "method": {"name": "r²SCAN", "program": "dft", "known_error": "On oxides and halides in our tests, it missed measured formation enthalpies by 0.07 eV per atom and volumes by 1% on average. Its competing phases and elements may have used one too. Put on one zero, their energies agreed within 0.13 meV per atom in nine of ten, but about one magnetic run in fifty ended in another state."}, "notes": ["The hull is built from a list of measured and predicted phases of these elements, in the same method. Most of those were relaxed by a learned potential and then loosely by DFT, which in a few left the potential's cell as it was.", "In our tests the cohesive energies of 22 transition metals missed by 0.4 eV per atom on average, and a compound carries its elements' errors in proportion.", "The states at the Fermi level are averaged over about 0.1 eV.", "A label such as Cu1 counts that element's sites, in the structure's order.", "The formation energy is relative to fcc Cu, diamond Ge and O₂ molecules.", "Our list of phases has no other structure of this formula, so none was compared.", "r²SCAN binds monovalent Cu in oxides too weakly against divalent Cu and the metal, by about 0.1 eV for each Cu atom in our test against measurement. So it makes Cu₂O unstable against CuO and Cu, though the real one is stable.", "Without a U, r²SCAN can turn an insulating oxide or halide with moments into a metal.", "r²SCAN can give a metal moments that are too large, or that the real one lacks, and can choose the wrong order."], "caution": "Some of these results are doubtful; see the notes after them.", "values": {"formation_energy_eV_per_atom": -0.945, "energy_above_hull_meV_per_atom": 122, "cohesive_energy_eV_per_atom": 4.31, "band_gap_eV": 0.0, "states_at_fermi_level_per_eV_per_atom": 0.36, "unenhanced_sommerfeld_coefficient_mJ_per_K2_per_mol_of_atoms": 0.84, "density_g_per_cm3": 5.83, "volume_Å3_per_atom": 11.64, "magnetic_order": "ferromagnetic", "kind_of_order_is_decided_in_this_method": false, "net_moment_μB_per_formula_unit": 1.0, "dimensions_of_bonding": 3, "is_polar": true, "nearest_neighbours_Å": {"Ge–O": 1.75, "Cu–O": 1.88}, "neighbours": {"Cu1": "4 O (2 at 1.88, 1 at 2.09 and 1 at 2.61 Å) and 2 Cu at 2.66 Å [CuO₄, with angles of 92, 98, 100 and 153°]", "Cu2": "4 O at 1.96 to 2.26 Å and 2 Cu at 2.66 and 2.85 Å [CuO₄ tetrahedron, uneven bonds, angles 98 to 132°]", "Ge": "4 O (1 at 1.75, 2 at 1.76 and 1 at 1.80 Å) [GeO₄ tetrahedron, angles 102 to 113°]", "O1": "1 Ge at 1.75 Å and 3 Cu (2 at 2.06 and 1 at 2.61 Å)", "O2": "1 Ge at 1.80 Å and 3 Cu (2 at 1.96 and 1 at 2.09 Å)", "O3": "1 Ge at 1.76 Å and 3 Cu (1 at 1.88, 1 at 1.97 and 1 at 2.26 Å)"}, "shortest_distances_of_other_pairs_Å": {"Cu–Ge": 2.96}, "lowest_mixture_of_other_formulas": [{"formula": "CuO", "space_group": "C2/c", "share_of_atoms": 0.5, "formation_energy_eV_per_atom": -0.771, "structure_is_from": "the Materials Project"}, {"formula": "GeO2", "space_group": "P4_2/mnm", "share_of_atoms": 0.375, "formation_energy_eV_per_atom": -1.818, "structure_is_from": "the Materials Project"}, {"formula": "Cu", "share_of_atoms": 0.125}], "energy_above_that_mixture_meV_per_atom": 122}, "structure": {"cell": {"a": 6.321, "b": 6.408, "c": 5.472, "beta": 122.81}, "sites": [["Cu", "2a", 0, 0, 0], ["Cu", "4b", 0.0251, 0.2224, 0.6063], ["Ge", "2a", 0.5724, 0, 0.1437], ["O", "2a", 0.4825, 0, 0.396], ["O", "2a", 0.908, 0, 0.3141], ["O", "4b", 0.449, 0.2143, 0.9039]], "relaxed_in": "r²SCAN", "before_relaxation": {"source": "a guess, made by putting other elements into a known structure and scaling its cell", "space_group": "I-42m", "cell": {"a": 4.472, "c": 8.982}, "sites": [["Cu", "2a", 0, 0, 0], ["Cu", "4d", 0, 0.5, 0.25], ["Ge", "2b", 0, 0, 0.5], ["O", "8i", 0.249, 0.249, 0.3745]]}}, "notes_on_the_results": {"notes": ["DFT reaches this structure both by itself and after a learned potential has taken the relaxation's first steps. No distortion of lower symmetry was looked for, except any that an order of spins or orbitals brings, so the crystal may be unstable against one.", "The crystal's relaxation began in space group I-42m with 8 atoms in the primitive cell, and didn't keep that symmetry.", "The magnetic order is undecided, since the lowest states are too close to rank with confidence."]}, "run_times": {"relaxation_and_ground_state": ["The learned potential PET-MAD, first guess at the structure, which DFT may not use (8 atoms): 11 s on 4 vCPUs (AMD EPYC).", "r²SCAN single point, 11 runs: from 7 s (8 atoms, 200 k-points, light settings) to 34 s (8 atoms, 972 k-points, spin-polarised) on 4 vCPUs (AMD EPYC), summing to 3.0 min.", "r²SCAN single point, 9 runs (spin-polarised): from 9 s (16 atoms, 128 k-points, light settings) to 43 s (16 atoms, 512 k-points) on 16 vCPUs (AMD EPYC), summing to 2.8 min.", "r²SCAN relaxation, 4 runs (spin-polarised): from 11 s (8 atoms, 400 k-points, 5 steps) to 98 s (16 atoms, 512 k-points, 6 steps) on 16 vCPUs (AMD EPYC), summing to 3.6 min.", "r²SCAN relaxation (8 atoms, 144 k-points, spin-polarised, 6 steps): 16 s on 4 vCPUs (AMD EPYC).", "r²SCAN single point with band energies, 2 runs (8 atoms, 972 k-points, spin-polarised): 23 s (bands at 29 k-points) and 45 s (bands at 632 k-points) on 16 vCPUs (AMD EPYC).", "Together these used 2.2 vCPU-hours."]}}